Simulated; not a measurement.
{"formula": "CsMo2O3(PO4)2", "space_group": "P2_1/c", "property": "orbital make-up of the electronic states", "method": {"name": "r²SCAN+U (U = 2.7 eV on Mo), with Löwdin's projections of the states", "program": "our DFT code", "known_error": "In our tests on eleven compounds of Cr to Ni, VASP's U, which acts on other orbitals than our DFT code's, gave the d states 1 to 9 points more of the valence edge, in one made the lowest empty state another band's, and moved the d states' centre up by up to 0.4 eV and the anion's p down by up to 0.6 in the five where those were compared, while another choice of orbitals often changes a share by 10 to 60% of itself."}, "notes": ["Our DFT code projects the states on free atoms' orbitals, made orthogonal by Löwdin's method, and our own script averages over energy, so counts and shares are approximate.", "A shell's centre is the mean energy of the middle 80% of its filled states, over all its element's atoms, and its marks are the means around their 10% and 90% points. Its count includes its share of the bonds, so a formally empty shell has one too.", "What a shell has below the lowest energy that is counted, as in the 2s bands of N, O and F, is left out, so its count can be short.", "Energies are from the valence-band top, and states are counted down to −12 eV, or −17 for Cs 5p. A shell may have gaps between its marks, so its centre is a mean and needn't be a level. Weight in a distant band can pull a mark far out, and the centre too.", "The U lowers the filled states of the shell that it acts on and raises the empty ones, so these figures depend on its size.", "The shares of the highest filled and the lowest empty state are means over any states that are degenerate with them. Those within 0.3 eV can differ, since a flatter band nearby can outweigh that state.", "The rest of the states lies in shells that aren't named, such as most elements' outer s, or in no orbital, as between the atoms. Most metals' empty p shells aren't projected on, so their neighbours' counts and shares take in part of that weight.", "The empty d shell of Cs isn't projected on, so the other atoms' shares take in part of that weight.", "These states are calculated without spin–orbit coupling, which would split Cs 5p.", "The remaining notes are on the crystal's structure and ground state.", "The gap in r²SCAN+U may be too narrow, but a U on Mo or W can also open a gap in a crystal that is really a metal.", "r²SCAN+U can choose the wrong magnetic order, or give one to a crystal that really has none.", "A U can give moments to a compound with one d electron that really has none, as it does the metal SrVO₃, and VO₂, whose ions really pair."], "caution": "The crystal's structure or ground state is in some doubt; see the notes after the results.", "values": {"filled_shells": {"Cs 5p": {"electrons_per_atom": 6.0, "centre_eV": -6.85, "lower_mark_eV": -7.1, "upper_mark_eV": -5.7}, "Mo 4d": {"electrons_per_atom": 3.4, "centre_eV": -4.97, "lower_mark_eV": -7.9, "upper_mark_eV": -2.0}, "P 3p": {"electrons_per_atom": 1.0, "centre_eV": -6.26, "lower_mark_eV": -7.7, "upper_mark_eV": -3.2}, "O 2p": {"electrons_per_atom": 4.9, "centre_eV": -3.8, "lower_mark_eV": -7.4, "upper_mark_eV": -1.7}}, "shares_within_0.3_eV_of_the_valence_band_top_percent": {"Mo 4d": 48, "O 2p": 47, "P 3p": 2, "the rest": 4}, "shares_within_0.3_eV_of_the_conduction_band_bottom_percent": {"Mo 4d": 61, "O 2p": 32, "P 3p": 2, "the rest": 5}, "shares_of_the_highest_filled_state_percent": {"O 2p": 48, "Mo 4d": 46, "P 3p": 2, "the rest": 3}, "shares_of_the_lowest_empty_state_percent": {"Mo 4d": 61, "O 2p": 30, "P 3p": 2, "the rest": 6}}, "structure": {"cell": {"a": 10.187, "b": 8.762, "c": 11.586, "beta": 104.15}, "sites": [["Cs", "4e", 0.0933, 0.232, 0.0726], ["Mo", "4e", 0.1977, 0.728, 0.2249], ["Mo", "4e", 0.382, 0.2424, 0.8867], ["P", "4e", 0.2954, 0.5844, 0.9888], ["P", "4e", 0.4781, 0.0788, 0.1655], ["O", "4e", 0.0504, 0.6381, 0.2258], ["O", "4e", 0.1594, 0.6138, 0.6381], ["O", "4e", 0.2086, 0.6718, 0.8797], ["O", "4e", 0.2174, 0.5972, 0.0874], ["O", "4e", 0.2346, 0.1566, 0.8214], ["O", "4e", 0.2948, 0.0855, 0.4602], ["O", "4e", 0.384, 0.6606, 0.2991], ["O", "4e", 0.3891, 0.1199, 0.25], ["O", "4e", 0.403, 0.124, 0.0401], ["O", "4e", 0.4347, 0.6525, 0.026], ["O", "4e", 0.4997, 0.5941, 0.6745]], "relaxed_in": "r²SCAN+U (U = 2.7 eV on Mo)", "starting_structure": "a measured one from the Crystallography Open Database"}, "ground_state": {"method": "r²SCAN+U", "program": "our DFT code", "energy_above_hull_meV_per_atom": 0, "magnetic_order": "antiferromagnetic"}, "notes_on_the_results": {"notes": ["The highest energy at which Cs 5p holds most of the states is −6.77 eV, with no empty range between that and the next filled states.", "The remaining notes are on the crystal's structure and ground state.", "The electrons with a U may settle in several states, and this is the lowest that a search found in this cell."]}, "run_times": {"this_property": ["Our DFT code, r²SCAN+U single point with density of states (64 atoms, 3×3×3 k-mesh, 210-point k-mesh for the density of states, spin-polarised): 21 min on 16 vCPUs (AMD EPYC)."]}}